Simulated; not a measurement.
{"formula": "Eu2Pt2O7", "space_group": "Fd-3m", "property": "optical response and colour of a metal", "method": {"name": "r²SCAN", "program": "dft", "known_error": "In our tests on 21 metals, its reflectance near 633 nm missed the measured one by 4 percentage points in the median, but by 19 to 28 in copper, TiN and AuAl₂, and in an earlier test by 38 in VN."}, "notes": ["The spectrum is that of independent particles, without local fields or spin–orbit coupling. The free electrons' damping isn't calculated, but taken as 0.1 eV. The transitions between bands are smeared by 0.1 eV, and their lifetimes, which would smooth peaks and dips, are left out.", "A reflectance is a flat surface's at normal incidence, and the colour is that of its mirror reflection in daylight. They and ε are means over polarisations. The film is free-standing and has that mean ε, and the sunlight is AM1.5G. The sphere is far smaller than the wavelength, and a value for a range is a mean over photon energy.", "These are the figures of the magnetic order that is given, and can change much with that order. The plasma energy and colour can be far off if the moments are false. r²SCAN misplaces the f levels of Eu, so the transitions from or to them are unreliable.", "The lowest plasmon is taken as the first energy at which ε₁ rises through zero with an ε₂ under 2, or under 5 if that zero is sharp.", "The remaining notes are on the crystal's structure and ground state.", "r²SCAN can make the volume of a compound of divalent Eu 5% too small. It also binds trivalent Eu too weakly, by about 0.6 eV for each Eu atom beyond its usual error, in our test against measurement.", "r²SCAN can choose the wrong magnetic order in a metal."], "caution": "The crystal's structure or ground state is in some doubt; see the notes after the results.", "structure": {"origin_choice": 2, "cell": {"a": 10.303}, "sites": [["Eu", "16c", 0, 0, 0], ["Pt", "16d", 0.5, 0.5, 0.5], ["O", "8a", 0.125, 0.125, 0.125], ["O", "48f", 0.4138, 0.125, 0.125]], "relaxed_in": "r²SCAN", "starting_structure": "a calculated one from the Materials Project"}, "values": {"unscreened_plasma_energy_of_free_electrons_eV": 0.65, "lowest_plasmon_eV": null, "interband_onset_eV": null, "reflectance_percent": {"450 nm": 28, "550 nm": 24, "633 nm": 22, "650 nm": 22}, "permittivity_at_633_nm": {"ε1": 7.5, "ε2": 0.7}, "interband_ε2": {"0.5 eV": 2.0, "0.75 eV": 1.4, "1 eV": 1.8, "1.25 eV": 1.0, "1.5 eV": 0.88, "2 eV": 0.57, "3 eV": 2.9, "5 eV": 6.3}, "colour_CIELAB": {"L*": 56, "a*": 0, "b*": -6, "C*": 6}, "sunlight_absorbed_by_an_opaque_piece_percent": 77, "daylight_through_a_10_nm_film_percent": 80, "absorption_of_a_small_sphere_in_water_um2_per_um3": {"400 to 700 nm": 1.9, "700 to 1350 nm": 1.4}, "mean_interband_ε2_from_800_to_2500_nm": 1.4}, "ground_state": {"method": "r²SCAN", "program": "dft", "energy_above_hull_meV_per_atom": 0, "magnetic_order": "ferromagnetic"}, "notes_on_the_results": {"notes": ["The mean ε₁ first rises through zero at 0.19 eV, but with an ε₂ of 9.6 that is too damped to count as a plasmon. The mean ε has no plasmon up to 24 eV.", "Up to 8 eV, the mean ε₂ of the transitions between bands has local peaks of 9.4 at 3.7 eV and 6.9 at 5.3 eV. It is already over 1 at 0.3 eV, the lowest energy that is looked at, so no onset is given. But it falls under 1 higher up. Counting only energies below 5 eV, it stays there longest from 1.27 eV, and that stretch ends at 2.57 eV.", "Between 0.5 and 5 eV, a small sphere of it in water absorbs with its most prominent peak at 1.04 eV, where its cross-section for each volume is 1.9 μm² per μm³ and ε is 6.4 + 1.7i. By 5 eV that cross-section has risen further, to 32. The sphere's plasmon needs ε₁ near −3.5 and a small ε₂.", "The remaining notes are on the crystal's structure and ground state.", "Its Eu has a moment of about 6 μB, which marks it as trivalent, or nearly so. The real trivalent ion has no moment in its ground state, since its orbital moment, which is left out here, cancels its spin. r²SCAN also puts its one empty majority-spin 4f level at or just above the Fermi level, which closes any real gap or makes it far too narrow.", "r²SCAN puts europium's filled 4f states too high, which often closes a gap, and then makes its magnetic order unreliable. In that functional the crystal's electrons nearly fill whole bands, so the real one may well be a semiconductor."]}, "run_times": {"this_property": ["r²SCAN single point with independent-particle optics (22 atoms, 432 k-points, 155 empty bands, spin-polarised): 20 min on 16 vCPUs (AMD EPYC)."]}}